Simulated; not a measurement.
{"formula": "Ba2ZnSb2", "space_group": "Ibam", "property": "Seebeck coefficient against doping and temperature", "of": {"carriers": "electrons"}, "method": {"name": "Boltzmann equation at a constant relaxation time, on HSE06's bands with spin–orbit coupling, as our own script fitted them to its levels and r²SCAN's", "program": "The DFT code and BoltzTraP2 26.3.1", "known_error": "In our tests on 16 doped crystals with gaps under 1 eV in r²SCAN, it missed 66 measured coefficients by 20 μV/K in the median, and nine in ten by under 70."}, "notes": ["BoltzTraP2 interpolated the bands from 210 k-points that symmetry leaves distinct, and misses further points near the edges by about 1 meV.", "The undoped values hang on the gap, and the coefficient above all on the assumption that electrons and holes have the same relaxation time. At 300 K they hold only for a perfect crystal, since a real one's defects can outnumber so few carriers. At 300 K the coefficient can be tens of μV/K off, since the sums count no state over 18 kT from the Fermi level.", "Each mass is that of one parabolic band with as many electrons and the same conductivity or Seebeck coefficient. Those are of the electrons alone, and count the undoped crystal's own among them.", "The values without an axis are for grains of all orientations side by side.", "While one sign of carrier conducts, the coefficient depends on how the relaxation time changes with energy, and not on its length. The second set of values has scattering in proportion to the density of states, which in doped crystals missed measurements by more, nearly always falling short, and sometimes had the wrong sign.", "Doping only moves the Fermi level in the static crystal's bands, which is crude at 10²¹ per cm³. Phonon drag and polarons are left out, and whether the crystal can be so doped or so heated isn't calculated.", "The remaining notes are on the crystal's structure and ground state.", "Without spin–orbit coupling, a narrow gap in r²SCAN+rVV10 of a compound of Sb, Te, Hg or Tl can be too wide as well as too narrow.", "With spin–orbit coupling a gap in r²SCAN+rVV10 is usually too narrow, so it needn't be nearer the real one than the gap without."], "caution": "Some of these results are doubtful; see the notes after them.", "values": {"net_doping_per_cm3": [1e+18, 1e+19, 1e+20, 1e+21], "seebeck_coefficient_microvolt_per_K": {"300 K": [-494, -302, -139, -43], "600 K": [-506, -404, -218, -83], "900 K": [-9, -356, -273, -116]}, "seebeck_coefficient_with_scattering_by_density_of_states_microvolt_per_K": {"300 K": [-416, -227, -98, -4], "600 K": [-408, -339, -165, -26], "900 K": [79, -262, -207, -54]}, "seebeck_coefficient_by_axis_microvolt_per_K": {"a": {"300 K": [-528, -333, -154, -55], "600 K": [-470, -424, -233, -104], "900 K": [97, -330, -294, -139]}, "b": {"300 K": [-497, -303, -132, -33], "600 K": [-533, -394, -204, -62], "900 K": [-177, -385, -252, -91]}, "c": {"300 K": [-467, -277, -141, -50], "600 K": [-475, -413, -236, -96], "900 K": [111, -326, -295, -131]}}, "conductivity_over_relaxation_time_1e18_per_ohm_m_s": {"300 K": [0.036, 0.36, 3.4, 35], "600 K": [0.039, 0.35, 3.4, 34], "900 K": [0.24, 0.41, 3.4, 33]}, "conductivity_over_relaxation_time_by_axis_1e18_per_ohm_m_s": {"a": {"300 K": [0.017, 0.18, 2.0, 25], "600 K": [0.024, 0.21, 2.2, 25], "900 K": [0.2, 0.28, 2.3, 26]}, "b": {"300 K": [0.064, 0.63, 6.0, 49], "600 K": [0.064, 0.59, 5.7, 45], "900 K": [0.29, 0.61, 5.2, 41]}, "c": {"300 K": [0.028, 0.27, 2.1, 31], "600 K": [0.028, 0.25, 2.4, 31], "900 K": [0.23, 0.33, 2.7, 30]}}, "undoped_seebeck_coefficient_microvolt_per_K": {"300 K": 278, "600 K": 131, "900 K": 68}, "undoped_seebeck_coefficient_with_scattering_by_density_of_states_microvolt_per_K": {"300 K": 455, "600 K": 236, "900 K": 138}, "undoped_seebeck_coefficient_by_axis_microvolt_per_K": {"a": {"300 K": 593, "600 K": 289, "900 K": 169}, "b": {"300 K": 75, "600 K": -63, "900 K": -110}, "c": {"300 K": 354, "600 K": 261, "900 K": 185}}, "undoped_conductivity_over_relaxation_time_1e18_per_ohm_m_s": {"300 K": 2.3e-05, "600 K": 0.02, "900 K": 0.24}, "undoped_conductivity_over_relaxation_time_by_axis_1e18_per_ohm_m_s": {"a": {"300 K": 1.7e-05, "600 K": 0.016, "900 K": 0.21}, "b": {"300 K": 3.4e-05, "600 K": 0.025, "900 K": 0.28}, "c": {"300 K": 1.9e-05, "600 K": 0.018, "900 K": 0.24}}, "undoped_carriers_of_each_sign_per_cm3": {"300 K": 240000000000000.0, "600 K": 2.2e+17, "900 K": 3e+18}, "fermi_level_above_the_conduction_band_bottom_eV": {"300 K": [-0.08, -0.02, 0.07, 0.31], "600 K": [-0.22, -0.1, 0.04, 0.29], "900 K": [-0.29, -0.2, -0.02, 0.27]}, "conductivity_mass_in_electron_masses": {"300 K": [0.78, 0.79, 0.83, 0.81], "600 K": [0.81, 0.81, 0.82, 0.83], "900 K": [0.83, 0.83, 0.83, 0.86]}, "seebeck_mass_in_electron_masses": {"300 K": [1.0, 1.0, 1.2, 1.5], "600 K": [1.2, 1.2, 1.2, 1.4], "900 K": [1.3, 1.3, 1.3, 1.4]}, "highest_power_factor_over_relaxation_time_1e10_W_per_m_K2_s": {"300 K": 6.6, "600 K": 23, "900 K": 44}, "doping_at_that_power_factor_per_cm3": {"300 K": 1e+20, "600 K": 1e+21, "900 K": 1e+21}, "seebeck_coefficient_at_that_power_factor_microvolt_per_K": {"300 K": -118, "600 K": -83, "900 K": -116}, "with_a_coefficient_of_at_least_100_microvolt_per_K": {"highest_power_factor_over_relaxation_time_1e10_W_per_m_K2_s": {"600 K": 22}, "doping_at_that_power_factor_per_cm3": {"600 K": 6e+20}, "seebeck_coefficient_at_that_power_factor_microvolt_per_K": {"600 K": -101}}, "gap_of_these_bands_eV": 0.58}, "structure": {"cell": {"a": 7.197, "b": 14.161, "c": 6.966}, "sites": [["Ba", "8j", 0.2038, 0.3632, 0], ["Zn", "4a", 0, 0, 0.25], ["Sb", "8j", 0.2054, 0.1104, 0]], "relaxed_in": "r²SCAN+rVV10", "starting_structure": "a measured one from the Crystallography Open Database"}, "ground_state": {"method": "r²SCAN+rVV10", "program": "dft", "energy_above_hull_meV_per_atom": 0, "magnetic_order": "none"}, "notes_on_the_results": {"notes": ["The bands are r²SCAN's, corrected by a fit to HSE06's own levels at 36 k-points. Near the edges the fit misses a point that is left out of it by about 2 meV, on average.", "The bands have a gap of 0.58 eV, against a gap of 0.40 eV in r²SCAN with spin–orbit coupling.", "Within 0.3 eV of their bottom, the conduction bands have minima at the zone-boundary point k = (0, 1, 0) (one valley) and at the zone-boundary point k = (0, 1, 0) (one valley, 0.23 eV higher). Here k is in the reciprocal axes of the conventional cell. Valleys with a barrier of under 15 meV between them count as one.", "The undoped crystal's own electrons and holes change the coefficient by 10 μV/K or more up to 10¹⁸ per cm³ at 600 K and up to 10¹⁹ at 900 K, and the second set's often at heavier doping and lower temperature too. Those values hang on the gap, and on giving electrons and holes the same relaxation time.", "The highest power factor is sought among the dopings of 10¹⁷ to 10²¹ per cm³ that give the coefficient the carriers' own sign, and leave the Fermi level within 0.5 eV of the gap. At 600 and 900 K it is still rising at one of those limits. At 600 K its coefficient is under 100 μV/K in size, so the carriers' own conduction of heat would leave a poor thermoelectric."]}, "run_times": {"this_property": ["r²SCAN single point, 2 runs (10 atoms): 12 s (32 k-points) and 15 s (128 k-points) on 4 vCPUs (AMD EPYC).", "r²SCAN single point with band energies (10 atoms, 72 k-points, bands at 80 k-points): 10 s on 16 vCPUs (AMD EPYC).", "r²SCAN single point with band energies (10 atoms, 72 k-points, bands at 22 k-points): 18 s on 4 vCPUs (AMD EPYC).", "r²SCAN+SOC single point with band energies, 7 runs (10 atoms, 48 k-points): from 12 s (bands at 6 k-points) to 42 s (bands at 60 k-points) on 16 vCPUs (AMD EPYC), summing to 3.2 min.", "Gaussian-process model of a hybrid's correction to the bands, 3 runs: 1 to 2 s each on 4 vCPUs (AMD EPYC), summing to 4 s.", "HSE06+SOC single point with band energies, 2 runs (10 atoms, 16 k-points, light settings): 2.7 min (bands at 12 k-points) and 3.6 min (bands at 18 k-points) on 16 vCPUs (AMD EPYC).", "BoltzTraP2, band interpolation and Boltzmann transport (10 atoms, 8 bands, 210 irreducible k-points): 6 s on 4 vCPUs (AMD EPYC).", "BoltzTraP2, band interpolation and search for valleys (10 atoms, 8 bands, 210 irreducible k-points): 5 s on 4 vCPUs (AMD EPYC).", "Together these used 2.7 vCPU-hours."]}}